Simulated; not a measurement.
{"formula": "RuIr2Te6", "space_group": "C2/m", "property": "electric field gradients and quadrupole couplings", "method": {"name": "r²SCAN", "program": "dft", "known_error": "These runs use's own PAW data, which differ from the ground state's."}, "notes": ["The gradients are for atoms at rest. Vzz is the tensor's principal value of largest size. A coupling is the size of eQVzz/h, for the isotope's tabulated quadrupole moment Q (Stone, IAEA, INDC(NDS)-0833, 2021). A site's number counts its element's sites in the structure's order.", "Spin–orbit coupling is left out, which can move the gradients at and beside Ir and Te. In our tests it moved some heavy elements' by next to nothing, and Bi's in Bi₂Se₃ by over half."], "caution": "Some of these results are doubtful; see the notes after them.", "values": {"sites": {"Ru": {"Vzz_1e21_V_per_m2": -3.58, "asymmetry": 0.24, "isotope": "101Ru", "quadrupole_coupling_size_MHz": 39.8, "highest_NQR_line_MHz": 11.8}, "Ir": {"Vzz_1e21_V_per_m2": 11.2, "asymmetry": 0.67, "Vzz_axis": "at 39° to its shortest bond (to Te)", "isotope": "191Ir", "quadrupole_coupling_size_MHz": 221, "highest_NQR_line_MHz": 118}, "Te1": {"Vzz_1e21_V_per_m2": 9.35, "asymmetry": 0.33}, "Te2": {"Vzz_1e21_V_per_m2": 24.6, "asymmetry": 0.22}, "Te3": {"Vzz_1e21_V_per_m2": 32.0, "asymmetry": 0.65}}}, "structure": {"cell": {"a": 19.938, "b": 4.027, "c": 5.388, "beta": 91}, "sites": [["Ru", "2a", 0, 0, 0], ["Ir", "4i", 0.3409, 0, 0.4878], ["Te", "4i", 0.1191, 0, 0.7898], ["Te", "4i", 0.2157, 0, 0.2636], ["Te", "4i", 0.4573, 0, 0.7185]], "relaxed_in": "r²SCAN", "starting_structure": "a calculated one, made by putting other elements into a structure from the Materials Project or the Crystallography Open Database and relaxing it with the learned potential PET-OMat"}, "ground_state": {"method": "r²SCAN", "program": "dft", "energy_above_hull_meV_per_atom": 16, "magnetic_order": "none"}, "notes_on_the_results": {"notes": ["By Löwdin's projections in the DFT code, Ir's d orbitals hold 8.13 electrons, and dxy + dx²−y² − (dxz + dyz)/2 − dz² is −0.02, with z along the axis of Vzz. These counts move charge from anions to cations, so they compare only between sites with like neighbours, and to about 0.03 electron. A positive imbalance makes Vzz more positive, but uneven p orbitals, which aren't counted, often outweigh it.", "The gradient at Ir is less sure than the known error says.", "At Ru, Te1, Te2 and Te3, a coarser mesh of k-points may change the gradient by up to a quarter, or by 0.04 × 10²¹ V/m² where it is small.", "The remaining notes are on the crystal's structure and ground state.", "The ground state's bands, in r²SCAN, touch or overlap only slightly, and that functional can close a real gap."]}, "run_times": {"this_property": ["r²SCAN single point with electric field gradients (9 atoms, 1,980 k-points): 2.5 min on 16 vCPUs (Intel Xeon).", "r²SCAN single point with electric field gradients on a coarser k-mesh as a check (9 atoms, 960 k-points): 2.0 min on 4 vCPUs (Intel Xeon).", "r²SCAN single point (9 atoms, 384 k-points): 18 s on 16 vCPUs (AMD EPYC).", "Together these used 52 vCPU-minutes."]}}